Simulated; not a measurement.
{"material": "amorphous SiO₂/largely crystalline HfO₂ with an oxide layer of 75% Gd and 25% Li", "family": "dipole layers between amorphous silica and largely crystalline hafnia", "design": {"dopant": "Gd", "codopant": "Li", "share": 25}, "added_cations_1e14_per_cm2": {"Gd": 5.44, "Li": 1.81}, "method": "Learned potentials made this structure. NEP89 quenched the two films, and PET-MAD relaxed them, and then, with every mass set to 25 u, melted the middle of the stack at 5000 K, held it at 3200 K for 4.5 ps, cooled it to 1400 K in 9 ps and then to 100 K, and relaxed it. r²SCAN in VASP at 420 eV (PAW, Γ point, dipole correction) then relaxed it for up to 12 steps, towards 0.12 eV/Å. Atoms tagged 0 stayed where the potentials put them, and those tagged 2 moved as one body. A threshold shift is the vacuum step of a blank, which is the same stack with a layer of HfO₂, less this stack's. The learned potential is poor for open 4f shells, so it melted Y in place of Gd, and only the DFT relaxation tells the two apart. There Gd is trivalent, with its 4f electrons held in the core, so their levels are left out of the gap. Our DFT code has no PAW file of Eu, Gd or Yb with 4f in the core, so VASP calculated these cells. The undoped ones are our DFT code's.", "check_against_measurements": "This method missed its check: for six elements, differences between mean shifts were 0.32 V off, where 0.25 was allowed and predicting no change gives 0.44. That supports a large change's direction, and not its size. The other quantities are unchecked. Measured with Gd alone, in other stacks: about −0.35 V from a cap of unknown dose, though +0.11 V without the gate's silicon overlayer (Caraveo-Frescas et al., Applied Physics Letters, 2012). No measured shift was compared for Li.", "limits": "There is no silicon channel, gate metal or fixed charge, and the layer was put at the interface by hand. The potentials have no explicit long-range electrostatics. PET-MAD's energies favour large dipoles more than r²SCAN's do, so it probably exaggerates differences between layers. The slab's free faces can set its gap. The melt's height is fixed by an assumed volume for each oxide, which the added thickness mostly repeats.", "note": "This is one small glass. Its step scatters from glass to glass by 0.6 to 1.2 V, depending on the layer, so only the mean of many is a prediction. A state's shares are of its weight inside VASP's PAW spheres, and another division would give other shares.", "zero_of_the_shifts": "The blank only adds HfO₂ to HfO₂, which should shift nothing, yet its vacuum step lies 0.26 ± 0.05 V from that of the stack with no layer, for an unknown cause. So the zero of these shifts is unsure by about that much, and those from the blank were mostly more negative than the measured ones.", "threshold_shift_of_all_cells_V": {"mean": -0.629, "standard_error": 0.085, "cells": 126, "mean_from_the_stack_with_no_layer": -0.366}, "r2SCAN": {"vacuum_step_hafnia_less_silica_eV": 0.405, "slab_gap_eV": 3.736, "highest_filled_state_shares": {"O": 0.95, "Si": 0.0, "Hf": 0.05, "Gd": 0.0, "Li": 0.0}, "lowest_empty_state_shares": {"O": 0.42, "Si": 0.26, "Hf": 0.03, "Gd": 0.3, "Li": 0.0}, "threshold_shift_V": -2.227, "largest_force_left_eV_per_angstrom": 0.096, "dopants": {"Gd": {"effective_coordination_number": 5.39, "oxygen_bond_angstrom": 2.294, "share_of_its_oxygens_on_Si": 0.22, "share_of_its_oxygens_on_Hf": 0.74}, "Li": {"effective_coordination_number": 3.22, "oxygen_bond_angstrom": 1.917, "share_of_its_oxygens_on_Si": 0.5, "share_of_its_oxygens_on_Hf": 0.62}}, "Si_O_Si_bridges": 43, "oxygens_on_one_Si": 10, "O_O_bonds": 0}, "structure_from_the_learned_potentials": {"cell_angstrom": [10.5, 10.5, 29.0], "elements": "O O Si O O O O O O Si Si Si Si O O Si O Si O O O Si Si O O Si O O Si O O O O Si O Si Si O O Si O O O O O O O O Si O O O Si O O O O Si Si Si Si O Si Si O O O O O Si O O Hf O O Hf O Hf Hf O O O Hf Hf O O Hf O Hf O Hf O O O Hf O Hf O O O O O Hf O O O O O O O O O O O O O O O O Hf O O Hf Hf O O O Hf O O Hf Hf O O O Hf O O Hf Hf O Hf Hf Hf O O O Gd Li O Gd O O Gd O Gd O Gd O Gd Li O", "tags": "110010010100100011101110111010101001111001101001011001010110000100111010212121212121211122222212111112212222111211112111111211222211222212212122111111111111111111", "positions_angstrom": [[10.201, 1.478, 17.481], [4.54, 8.549, 9.986], [0.344, 5.976, 6.263], [9.718, 9.804, 5.452], [4.093, 2.791, 10.504], [4.152, 6.838, 7.95], [7.251, 0.693, 5.336], [9.496, 6.859, 10.727], [0.529, 8.757, 7.57], [6.591, 0.811, 11.158], [0.458, 9.596, 8.943], [3.5, 6.407, 6.523], [0.95, 5.219, 16.067], [6.832, 5.11, 6.813], [0.654, 3.058, 7.995], [5.507, 4.121, 6.682], [7.002, 10.427, 9.834], [9.606, 8.372, 11.327], [7.756, 5.675, 9.132], [6.113, 8.684, 7.956], [1.309, 2.295, 10.518], [4.332, 4.063, 9.457], [8.348, 5.746, 10.647], [4.323, 5.068, 6.066], [0.561, 8.476, 12.063], [1.95, 8.402, 11.27], [2.694, 4.239, 9.261], [5.189, 3.599, 8.19], [0.347, 2.061, 9.226], [5.562, 2.706, 5.81], [9.031, 4.314, 10.941], [8.28, 10.356, 7.539], [7.257, 0.549, 12.661], [6.818, 10.139, 8.223], [4.544, 0.043, 5.42], [2.528, 3.302, 10.616], [3.439, 5.662, 11.648], [5.02, 0.427, 11.322], [9.706, 9.324, 9.972], [5.759, 1.071, 5.973], [3.595, 9.379, 7.57], [4.338, 5.946, 12.916], [4.611, 5.362, 10.451], [9.48, 6.137, 7.193], [2.514, 4.289, 11.928], [8.721, 3.647, 7.544], [3.735, 7.748, 5.561], [1.746, 9.038, 9.792], [0.486, 8.895, 5.936], [9.34, 2.043, 9.756], [7.156, 5.947, 11.677], [1.92, 6.02, 6.741], [4.563, 8.34, 8.374], [9.189, 2.236, 12.413], [1.916, 9.595, 5.492], [5.604, 8.532, 12.294], [0.292, 7.362, 5.367], [4.572, 9.376, 11.429], [8.146, 1.708, 13.566], [8.717, 0.44, 6.068], [3.476, 9.358, 5.942], [0.119, 4.393, 5.784], [10.071, 3.192, 6.779], [8.644, 2.765, 11.001], [9.642, 1.796, 6.066], [0.574, 0.648, 8.566], [2.478, 6.863, 11.193], [3.073, 9.292, 12.043], [0.786, 3.638, 15.723], [8.234, 5.179, 7.68], [8.468, 8.622, 12.405], [5.866, 0.78, 7.569], [6.612, 5.872, 22.137], [4.981, 3.18, 18.584], [4.863, 6.986, 21.846], [8.365, 4.988, 19.393], [6.611, 4.499, 23.609], [4.984, 9.65, 19.441], [1.365, 3.209, 23.237], [0.801, 8.152, 18.181], [3.114, 4.5, 23.608], [6.538, 5.579, 20.023], [8.364, 8.459, 23.233], [0.295, 0.953, 15.71], [1.366, 9.714, 21.65], [8.54, 9.708, 17.921], [8.692, 1.311, 18.632], [9.884, 0.194, 19.988], [3.112, 5.872, 22.135], [3.113, 9.749, 23.609], [10.113, 0.626, 22.133], [10.113, 4.502, 23.61], [3.114, 2.059, 23.664], [6.614, 7.309, 23.662], [2.696, 7.193, 17.97], [1.365, 4.463, 21.653], [9.729, 8.12, 16.777], [10.181, 5.588, 20.006], [4.935, 4.428, 15.047], [3.386, 0.548, 19.944], [7.2, 2.925, 14.065], [8.362, 4.464, 21.654], [8.364, 3.208, 23.237], [5.936, 8.577, 17.633], [10.113, 2.061, 23.661], [3.112, 7.308, 23.66], [4.863, 1.737, 21.847], [10.113, 7.312, 23.661], [6.883, 0.194, 19.83], [6.42, 6.856, 14.429], [10.275, 6.34, 15.977], [8.362, 9.713, 21.649], [4.879, 0.248, 17.7], [6.348, 8.129, 19.994], [7.281, 1.498, 17.115], [3.128, 8.177, 16.263], [8.363, 6.988, 21.846], [3.327, 8.523, 19.253], [8.784, 3.148, 19.225], [6.787, 10.08, 16.652], [2.979, 5.748, 19.884], [7.254, 5.057, 17.586], [7.022, 8.641, 13.817], [6.613, 0.623, 22.137], [2.156, 0.48, 17.381], [1.975, 2.831, 19.071], [10.112, 9.752, 23.603], [1.364, 8.459, 23.233], [4.863, 9.71, 21.652], [1.365, 1.74, 21.846], [8.133, 8.936, 19.753], [1.429, 4.603, 19.538], [4.864, 4.461, 21.651], [6.614, 2.059, 23.663], [6.614, 9.75, 23.608], [4.864, 8.456, 23.236], [4.512, 6.206, 17.474], [8.363, 1.74, 21.846], [3.113, 0.623, 22.137], [3.542, 1.876, 18.297], [1.363, 6.989, 21.845], [6.272, 6.72, 18.312], [10.112, 5.874, 22.137], [4.864, 3.208, 23.235], [8.05, 8.756, 15.599], [2.013, 1.234, 14.658], [2.298, 5.549, 15.183], [4.26, 6.575, 15.192], [4.804, 4.512, 19.819], [7.04, 2.379, 10.885], [6.01, 3.329, 16.72], [9.026, 1.023, 14.703], [0.232, 9.511, 15.833], [3.463, 10.382, 15.799], [1.484, 5.427, 17.648], [2.825, 3.319, 14.815], [5.716, 9.879, 14.949], [1.399, 10.03, 19.211], [3.972, 2.223, 16.266], [6.374, 4.899, 13.446], [5.76, 6.99, 11.11], [8.419, 7.203, 18.564]]}, "structure_after_r2SCAN": {"cell_angstrom": [10.5, 10.5, 29.0], "elements": "O O Si O O O O O O Si Si Si Si O O Si O Si O O O Si Si O O Si O O Si O O O O Si O Si Si O O Si O O O O O O O O Si O O O Si O O O O Si Si Si Si O Si Si O O O O O Si O O Hf O O Hf O Hf Hf O O O Hf Hf O O Hf O Hf O Hf O O O Hf O Hf O O O O O Hf O O O O O O O O O O O O O O O O Hf O O Hf Hf O O O Hf O O Hf Hf O O O Hf O O Hf Hf O Hf Hf Hf O O O Gd Li O Gd O O Gd O Gd O Gd O Gd Li O", "tags": "110010010100100011101110111010101001111001101001011001010110000100111010212121212121211122222212111112212222111211112111111211222211222212212122111111111111111111", "positions_angstrom": [[10.21, 1.094, 17.525], [4.516, 8.563, 9.97], [0.344, 5.976, 6.263], [9.718, 9.804, 5.452], [4.06, 2.752, 10.485], [4.152, 6.838, 7.95], [7.251, 0.693, 5.336], [9.52, 6.849, 10.692], [0.529, 8.757, 7.57], [6.6, 0.811, 11.16], [0.458, 9.596, 8.943], [3.5, 6.407, 6.523], [0.872, 5.076, 15.956], [6.832, 5.11, 6.813], [0.654, 3.058, 7.995], [5.507, 4.121, 6.682], [6.991, 10.431, 9.826], [9.624, 8.351, 11.316], [7.74, 5.722, 9.1], [6.113, 8.684, 7.956], [1.272, 2.303, 10.522], [4.319, 4.031, 9.447], [8.361, 5.749, 10.607], [4.323, 5.068, 6.066], [0.581, 8.45, 12.046], [1.965, 8.392, 11.244], [2.682, 4.217, 9.23], [5.189, 3.599, 8.19], [0.32, 2.054, 9.227], [5.562, 2.706, 5.81], [9.056, 4.302, 10.783], [8.28, 10.356, 7.539], [7.316, 0.552, 12.622], [6.818, 10.139, 8.223], [4.544, 0.043, 5.42], [2.502, 3.294, 10.597], [3.425, 5.67, 11.594], [5.03, 0.418, 11.352], [9.713, 9.311, 9.964], [5.759, 1.071, 5.973], [3.595, 9.379, 7.57], [4.358, 6.014, 12.812], [4.608, 5.331, 10.409], [9.48, 6.137, 7.193], [2.514, 4.294, 11.896], [8.721, 3.647, 7.544], [3.735, 7.748, 5.561], [1.761, 9.075, 9.787], [0.486, 8.895, 5.936], [9.318, 1.985, 9.764], [7.181, 5.911, 11.649], [1.92, 6.02, 6.741], [4.563, 8.34, 8.374], [9.14, 2.36, 12.432], [1.916, 9.595, 5.492], [5.654, 8.501, 12.231], [0.292, 7.362, 5.367], [4.596, 9.356, 11.422], [8.184, 1.669, 13.586], [8.717, 0.44, 6.068], [3.476, 9.358, 5.942], [0.119, 4.393, 5.784], [10.071, 3.192, 6.779], [8.62, 2.777, 10.976], [9.642, 1.796, 6.066], [0.574, 0.648, 8.566], [2.455, 6.844, 11.088], [3.102, 9.238, 12.047], [0.719, 3.477, 15.645], [8.234, 5.179, 7.68], [8.483, 8.592, 12.38], [5.866, 0.78, 7.569], [6.53, 5.682, 21.977], [5.0, 2.98, 18.456], [4.782, 6.795, 21.686], [8.299, 4.844, 19.243], [6.529, 4.309, 23.449], [4.895, 9.485, 19.308], [1.283, 3.018, 23.077], [0.714, 8.021, 18.061], [3.032, 4.309, 23.448], [6.464, 5.401, 19.874], [8.282, 8.268, 23.073], [0.355, 0.783, 15.702], [1.284, 9.524, 21.49], [8.469, 9.512, 17.821], [8.599, 1.142, 18.569], [9.761, 0.022, 19.897], [3.03, 5.682, 21.974], [3.031, 9.559, 23.449], [10.032, 0.435, 21.973], [10.031, 4.312, 23.45], [3.032, 1.868, 23.504], [6.532, 7.118, 23.502], [2.594, 7.054, 17.896], [1.283, 4.273, 21.493], [9.688, 7.986, 16.671], [10.114, 5.408, 19.865], [4.854, 4.305, 14.863], [3.332, 0.406, 19.767], [7.184, 2.8, 14.176], [8.28, 4.273, 21.494], [8.282, 3.018, 23.076], [5.864, 8.383, 17.477], [10.032, 1.87, 23.501], [3.031, 7.118, 23.499], [4.782, 1.547, 21.686], [10.032, 7.121, 23.501], [6.818, 0.018, 19.676], [6.418, 6.741, 14.389], [10.181, 6.189, 15.853], [8.28, 9.523, 21.489], [4.839, 0.08, 17.55], [6.257, 7.964, 19.835], [7.267, 1.3, 17.015], [3.029, 8.049, 16.194], [8.281, 6.798, 21.685], [3.255, 8.38, 19.13], [8.794, 3.035, 18.912], [6.75, 9.901, 16.586], [2.878, 5.585, 19.74], [7.166, 4.939, 17.429], [7.03, 8.511, 13.779], [6.531, 0.432, 21.976], [2.124, 0.398, 17.149], [1.969, 2.688, 18.874], [10.031, 9.561, 23.442], [1.283, 8.268, 23.073], [4.781, 9.52, 21.492], [1.283, 1.55, 21.686], [8.051, 8.73, 19.636], [1.353, 4.421, 19.4], [4.782, 4.271, 21.491], [6.532, 1.868, 23.502], [6.532, 9.559, 23.448], [4.782, 8.266, 23.075], [4.399, 6.044, 17.385], [8.281, 1.549, 21.685], [3.031, 0.432, 21.977], [3.542, 1.732, 18.13], [1.281, 6.798, 21.684], [6.172, 6.54, 18.194], [10.03, 5.684, 21.977], [4.782, 3.017, 23.075], [8.051, 8.639, 15.496], [1.979, 1.066, 14.502], [2.2, 5.417, 15.04], [4.187, 6.475, 15.129], [4.719, 4.341, 19.66], [7.01, 2.395, 10.867], [6.03, 3.151, 16.548], [9.123, 0.955, 14.642], [0.203, 9.344, 15.711], [3.474, 10.217, 15.602], [1.401, 5.289, 17.53], [2.761, 3.174, 14.65], [5.734, 9.735, 14.834], [1.267, 10.0, 19.009], [3.96, 2.1, 16.117], [6.402, 4.787, 13.422], [5.717, 6.9, 11.199], [8.345, 7.005, 18.462]]}, "run_times": ["melt and quench of 2 cells with the learned potential PET-MAD, 64 runs (162 atoms): 2,185 to 7,418 s each on 4 vCPUs (AMD EPYC, Intel Xeon).", "r²SCAN relaxation in VASP, 126 runs (162 atoms): 1,263 to 5,955 s each on 16 vCPUs (AMD EPYC, Intel Xeon).", "HSE06 single point in VASP, 4 runs (162 atoms): 1,555 to 2,656 s each on 16 vCPUs (AMD EPYC)."]}